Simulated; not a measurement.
{"material": "I4/mcm Fe₂B(101) on P4/mmm BaNb₇O₉(001)", "family": "joints between two conductors", "design": {"substrate": "BaNb7O9", "film": "Fe2B", "fit": 1}, "method": "One abrupt interface between two stoichiometric slabs in vacuum, at 0 K, with the film strained to the substrate. Indices are on the axes of each space group's standard setting. Each crystal was relaxed beforehand in r²SCAN+rVV10 in VASP. The learned potential PET-MAD ranked its faces and endings, and with D3 chose the arrangement, and but for magnetic metals and some other magnets set the film's thinning and inner displacements and each slab's far face, which DFT holds as they are. r²SCAN+rVV10 in our DFT code (PAW, 480 eV, dipole correction) relaxed up to 6 Å on each side of the interface, and the same atoms of each slab alone, for up to three pairs of endings. The values are those of the pair with the highest work of separation less the cost of its two cuts, which is the potential's less what the bare slabs gain in DFT.", "check_against_measurements": {"summary": "The works were compared with published values for 30 pairs. The 6 pairs of solid elements, whose values rest on estimated surface energies, were 0.27 J/m² off (root mean square), but the 24 of a metal on a carbide, nitride or boride, mostly measured as liquid drops and then raised by 28% (the median by which the solid metals' calculated surface energies exceed their liquids' measured surface tensions), were 1.3 J/m² too high on average, and their differences hardly beat predicting none (1.15 against 1.26 J/m²). The work functions of 41 faces, nearly all of elements, were 0.31 eV off, and 0.11 eV too low on average. Works between other compounds, and the distance, are unchecked. About a fifth of the library was added after this comparison: most of its magnets, ordered alloys and semimetals, every crystal of over 24 atoms, and those with Pr, Nd or a noble gas.", "properties": {"work of separation": {"bar": "missed, with an error in a change of 1.18 J/m², against a bar of 0.45 and 1.44 for predicting no change", "least_change_taken_as_resolved": "1.45 J/m²"}, "contact potential": {"bar": "missed, with an error in a change of 0.41 eV, against a bar of 0.30 and 0.82 for predicting no change", "least_change_taken_as_resolved": "0.45 eV"}}}, "warnings": ["Nothing tests how far the two crystals would react in time, or whether this interface could be grown. Other faces, endings or oxygen contents can give very different values."], "substrate": {"formula": "BaNb7O9", "space_group": "P4/mmm", "lattice_lengths_A": [4.191, 4.191, 12.408], "face": "(001)", "cells_in_the_ending": 1, "outer_planes_before_relaxing": "NbO₂, Nb₂O at 2.1 Å", "on_the_relaxed_bare_face": "each element's outermost atom lies at a depth of 0.0 Å for O, 0.1 Å for Nb and 10.2 Å for Ba", "bare_work_function_eV": 3.03}, "film": {"formula": "Fe2B", "space_group": "I4/mcm", "lattice_lengths_A": [5.081, 5.081, 4.226], "face": "(101)", "cells_in_the_ending": 1, "outer_planes_before_relaxing": "FeB, Fe at 0.5 Å, FeB at 1.8 Å, Fe at 2.2 Å", "on_the_relaxed_bare_face": "each element's outermost atom lies at a depth of 0.0 Å for Fe and 0.4 Å for B", "note": "The lattice lengths are the unstrained crystal's, and the bare levels the strained film's.", "bare_work_function_eV": 4.24}, "fit": "4 cells of Fe₂B(101) on 4 of BaNb₇O₉(001), with [1-1-1] along [100], in 70.3 Å² and 152 atoms; the film is strained by +4.1% and +0.5% in the plane and −2.5% along its normal", "values": {"work_of_separation_J_per_m2": 1.68, "shortest_distance_across_A": 1.95, "contact_potential_eV": 1.21}, "standard_errors": {}, "definitions": {"work_of_separation_J_per_m2": "The energy to part the interface into two relaxed slabs, with the film still strained.", "shortest_distance_across_A": "The shortest distance between an atom of the substrate and one of the film.", "contact_potential_eV": "The film's work function less the substrate's, on the bare faces that join."}, "search": ["the learned potential PET-MAD, with D3's dispersion, relaxed 32 placings of 2 pairs of endings, and has a work of separation of 2.41 J/m² for this one", "BaNb₇O₉ ends, before relaxing and in one cell of its face, in NbO₂, Nb₂O at 2.1 Å", "Fe₂B ends, before relaxing and in one cell of its face, in FeB, Fe at 0.5 Å, FeB at 1.8 Å, Fe at 2.2 Å", "the potential has no spin, and was given Cr in place of Fe", "in the search, ferromagnetic Fe₂B kept its bulk's structure throughout"], "other_endings": ["in the same DFT with BaNb₇O₉ ending in BaO, NbO₂ at 2.0 Å, which ranks 0.41 J/m² behind: contact potential +3.04 eV and work of separation 1.28 J/m², with a bare work function of 1.20 eV for BaNb₇O₉ and Fe–O nearest across (its joined cell's furthest atom, of O, moved 0.59 Å)"], "bonding": "shortest distance across 1.95 Å (Fe–O, the film's atom first); contacts within 1.17 times their covalent radii and 0.7 Å of both atoms' shortest: Fe–O 5.7 per nm² at 1.95–2.26 Å, B–Nb 2.8 per nm² at 2.41–2.62 Å, Fe–Nb 11.4 per nm² at 2.56–3.35 Å", "structure": {"cell_A": [[4.191, 0.0, 0.0], [0.0, 16.765, 0.0], [0.0, 0.0, 35.84]], "symbols": "Ba O O O Nb Nb Nb O Nb O O O Nb Nb Nb O O Ba O O O Nb Nb Nb O Nb O O O Nb Nb Nb O O Ba O O O Nb Nb Nb O Nb O O O Nb Nb Nb O O Ba O O O Nb Nb Nb O Nb O O O Nb Nb Nb O O Fe B Fe Fe B Fe Fe B Fe Fe B Fe Fe B Fe Fe B Fe Fe B Fe Fe B Fe Fe B Fe Fe B Fe Fe B Fe Fe B Fe Fe B Fe Fe B Fe Fe B Fe Fe B Fe Fe B Fe Fe B Fe Fe B Fe Fe B Fe Fe B Fe Fe B Fe Fe B Fe Fe B Fe Fe B Fe Fe B Fe Fe B Fe Fe B Fe", "substrate_atoms": 68, "positions_from_the_learned_potential_A": [[0.0, 0.0, 6.89], [2.09, 2.1, 6.78], [4.19, 2.1, 8.72], [2.09, 0.0, 8.72], [2.1, 2.1, 8.83], [4.19, 2.09, 10.83], [2.1, 16.76, 10.83], [0.0, 16.76, 10.91], [2.12, 2.09, 13.09], [0.02, 2.09, 13.0], [2.15, 0.02, 13.0], [0.16, 16.76, 15.11], [0.06, 2.1, 15.19], [2.25, 16.74, 15.17], [2.11, 1.99, 17.57], [0.02, 2.22, 17.21], [2.65, 16.66, 17.16], [0.0, 4.19, 6.89], [2.09, 6.29, 6.78], [4.19, 6.29, 8.72], [2.09, 4.19, 8.72], [2.1, 6.29, 8.83], [4.19, 6.28, 10.83], [2.1, 4.19, 10.83], [0.0, 4.19, 10.91], [2.02, 6.28, 13.06], [4.12, 6.28, 12.97], [2.06, 4.19, 12.97], [4.11, 4.19, 15.09], [4.03, 6.29, 15.12], [2.02, 4.19, 15.13], [1.61, 6.24, 17.48], [3.73, 6.43, 17.11], [2.08, 4.14, 17.13], [0.0, 8.38, 6.89], [2.09, 10.48, 6.78], [4.19, 10.48, 8.72], [2.09, 8.38, 8.72], [2.1, 10.48, 8.83], [4.19, 10.48, 10.83], [2.1, 8.38, 10.83], [0.0, 8.38, 10.91], [2.08, 10.45, 13.0], [4.17, 10.45, 12.89], [2.04, 8.37, 12.96], [4.04, 8.38, 15.02], [4.17, 10.48, 15.01], [1.96, 8.4, 15.11], [2.15, 10.47, 17.3], [0.04, 10.68, 16.97], [1.62, 8.36, 17.12], [0.0, 12.58, 6.89], [2.09, 14.67, 6.78], [4.19, 14.67, 8.72], [2.09, 12.57, 8.72], [2.1, 14.67, 8.83], [4.19, 14.67, 10.83], [2.1, 12.57, 10.83], [0.0, 12.57, 10.91], [2.17, 14.71, 13.02], [0.07, 14.72, 12.97], [2.12, 12.58, 12.85], [0.07, 12.58, 14.88], [0.17, 14.66, 15.11], [2.17, 12.59, 14.93], [2.42, 14.51, 17.41], [0.3, 14.47, 17.21], [2.22, 12.5, 16.85], [1.27, 1.6, 29.06], [1.27, 3.84, 28.79], [3.36, 3.28, 28.53], [3.34, 1.06, 27.47], [0.2, 4.69, 27.21], [1.24, 2.74, 26.95], [3.32, 3.31, 25.89], [0.17, 1.36, 25.63], [1.22, 5.0, 25.36], [1.2, 2.77, 24.31], [3.29, 2.22, 24.04], [3.29, 4.46, 23.78], [1.18, 5.03, 22.72], [2.22, 3.07, 22.46], [0.12, 2.52, 22.2], [3.25, 4.48, 21.14], [1.15, 3.93, 20.88], [2.19, 1.98, 20.61], [0.09, 2.55, 19.56], [0.08, 4.79, 19.29], [2.17, 4.23, 19.03], [2.32, 14.17, 29.06], [2.32, 16.41, 28.79], [0.22, 15.86, 28.53], [0.2, 13.63, 27.47], [1.25, 0.5, 27.21], [2.29, 15.31, 26.95], [0.18, 15.89, 25.89], [1.22, 13.93, 25.63], [2.27, 0.81, 25.36], [2.25, 15.34, 24.31], [0.15, 14.79, 24.04], [0.14, 0.26, 23.78], [2.23, 0.84, 22.72], [3.27, 15.65, 22.46], [1.17, 15.09, 22.2], [0.11, 0.29, 21.14], [2.2, 16.5, 20.88], [3.24, 14.55, 20.61], [1.13, 15.12, 19.56], [1.13, 0.6, 19.29], [3.22, 0.04, 19.03], [3.37, 9.98, 29.06], [3.36, 12.22, 28.79], [1.26, 11.67, 28.53], [1.25, 9.44, 27.47], [2.29, 13.08, 27.21], [3.33, 11.12, 26.95], [1.23, 11.7, 25.89], [2.27, 9.74, 25.63], [3.31, 13.38, 25.36], [3.3, 11.15, 24.31], [1.2, 10.6, 24.04], [1.19, 12.84, 23.78], [3.28, 13.41, 22.72], [0.13, 11.46, 22.46], [2.22, 10.9, 22.2], [1.16, 12.87, 21.14], [3.25, 12.31, 20.88], [0.1, 10.36, 20.61], [2.18, 10.93, 19.56], [2.18, 13.17, 19.29], [0.08, 12.62, 19.03], [0.23, 5.79, 29.06], [0.22, 8.03, 28.79], [2.31, 7.48, 28.53], [2.3, 5.25, 27.47], [3.34, 8.89, 27.21], [0.19, 6.93, 26.95], [2.28, 7.5, 25.89], [3.32, 5.55, 25.63], [0.17, 9.19, 25.36], [0.15, 6.96, 24.31], [2.25, 6.41, 24.04], [2.24, 8.65, 23.78], [0.13, 9.22, 22.72], [1.18, 7.27, 22.46], [3.27, 6.71, 22.2], [2.2, 8.68, 21.14], [0.1, 8.12, 20.88], [1.15, 6.17, 20.61], [3.23, 6.74, 19.56], [3.22, 8.98, 19.29], [1.12, 8.43, 19.03]], "relaxed_positions_A": [[0.0, 0.0, 6.89], [2.09, 2.1, 6.78], [4.19, 2.1, 8.72], [2.09, 0.0, 8.72], [2.1, 2.1, 8.83], [4.19, 2.09, 10.83], [2.1, 16.76, 10.83], [0.0, 16.76, 10.91], [2.1, 2.08, 13.05], [0.01, 2.09, 12.97], [2.13, -0.0, 12.97], [0.09, 16.74, 15.12], [0.03, 2.07, 15.14], [2.17, 16.75, 15.14], [2.08, 1.99, 17.51], [-0.0, 2.17, 17.16], [2.42, 16.67, 17.15], [0.0, 4.19, 6.89], [2.09, 6.29, 6.78], [4.19, 6.29, 8.72], [2.09, 4.19, 8.72], [2.1, 6.29, 8.83], [4.19, 6.28, 10.83], [2.1, 4.19, 10.83], [0.0, 4.19, 10.91], [2.05, 6.26, 13.01], [4.15, 6.27, 12.96], [2.08, 4.17, 12.97], [4.14, 4.17, 15.08], [4.1, 6.27, 15.12], [2.05, 4.18, 15.11], [1.83, 6.28, 17.26], [3.98, 6.37, 17.15], [2.08, 4.16, 17.13], [0.0, 8.38, 6.89], [2.09, 10.48, 6.78], [4.19, 10.48, 8.72], [2.09, 8.38, 8.72], [2.1, 10.48, 8.83], [4.19, 10.48, 10.83], [2.1, 8.38, 10.83], [0.0, 8.38, 10.91], [2.08, 10.46, 12.97], [4.18, 10.47, 12.92], [2.06, 8.36, 12.95], [4.11, 8.37, 15.01], [4.17, 10.46, 15.06], [2.02, 8.37, 15.08], [2.09, 10.5, 17.13], [-0.01, 10.56, 17.05], [1.84, 8.38, 17.13], [0.0, 12.58, 6.89], [2.09, 14.67, 6.78], [4.19, 14.67, 8.72], [2.09, 12.57, 8.72], [2.1, 14.67, 8.83], [4.19, 14.67, 10.83], [2.1, 12.57, 10.83], [0.0, 12.57, 10.91], [2.13, 14.68, 13.01], [0.03, 14.68, 12.94], [2.1, 12.57, 12.88], [0.02, 12.56, 14.95], [0.08, 14.65, 15.09], [2.12, 12.56, 14.97], [2.32, 14.48, 17.5], [0.17, 14.48, 17.08], [2.1, 12.51, 16.95], [1.24, 1.64, 29.14], [1.23, 3.88, 28.88], [3.33, 3.33, 28.61], [3.31, 1.1, 27.56], [0.16, 4.74, 27.29], [1.2, 2.79, 27.03], [3.29, 3.36, 25.97], [0.14, 1.4, 25.71], [1.18, 5.04, 25.45], [1.17, 2.82, 24.39], [3.26, 2.26, 24.13], [3.27, 4.49, 23.84], [1.18, 5.07, 22.77], [2.2, 3.09, 22.52], [0.1, 2.56, 22.23], [3.23, 4.5, 21.22], [1.13, 3.95, 20.91], [2.17, 2.04, 20.58], [0.08, 2.56, 19.38], [0.15, 4.7, 19.52], [2.22, 4.24, 19.08], [2.29, 14.22, 29.14], [2.28, 16.46, 28.88], [0.18, 15.9, 28.61], [0.17, 13.67, 27.56], [1.21, 0.55, 27.29], [2.25, 15.36, 27.03], [0.15, 15.93, 25.97], [1.19, 13.98, 25.71], [2.23, 0.85, 25.45], [2.22, 15.39, 24.39], [0.12, 14.84, 24.13], [0.11, 0.31, 23.85], [2.19, 0.88, 22.77], [3.25, 15.66, 22.56], [1.14, 15.15, 22.25], [0.0, 0.34, 21.23], [2.1, 16.58, 20.9], [3.17, 14.63, 20.64], [1.06, 15.18, 19.61], [1.1, 0.56, 19.48], [3.17, 0.0, 19.06], [3.34, 10.03, 29.14], [3.33, 12.26, 28.88], [1.23, 11.71, 28.61], [1.21, 9.48, 27.56], [2.26, 13.12, 27.29], [3.3, 11.17, 27.03], [1.19, 11.74, 25.97], [2.24, 9.79, 25.71], [3.28, 13.43, 25.45], [3.26, 11.2, 24.39], [1.16, 10.64, 24.13], [1.17, 12.88, 23.85], [3.26, 13.45, 22.78], [0.14, 11.47, 22.56], [2.24, 10.94, 22.25], [1.11, 12.9, 21.23], [3.23, 12.37, 20.91], [0.17, 10.42, 20.66], [2.24, 10.92, 19.68], [2.26, 13.13, 19.5], [0.17, 12.67, 19.07], [0.19, 5.84, 29.14], [0.19, 8.07, 28.88], [2.28, 7.52, 28.61], [2.26, 5.29, 27.56], [3.31, 8.93, 27.29], [0.16, 6.98, 27.03], [2.24, 7.55, 25.97], [3.28, 5.6, 25.71], [0.14, 9.23, 25.45], [0.12, 7.01, 24.39], [2.21, 6.45, 24.13], [2.23, 8.68, 23.85], [0.15, 9.24, 22.79], [1.19, 7.28, 22.51], [3.29, 6.73, 22.23], [2.24, 8.69, 21.24], [0.17, 8.15, 20.91], [1.26, 6.21, 20.56], [3.41, 6.79, 19.45], [3.39, 8.97, 19.55], [1.31, 8.52, 19.07]], "largest_force_eV_per_A": 0.065}, "run_times": ["structure search with the learned potential PET-MAD and D3 (152 atoms): 184 s on 16 vCPUs (Intel Xeon).", "r²SCAN+rVV10 relaxation of a slab in our DFT code, 7 runs (68 to 152 atoms): 63 to 3,959 s each on 16 vCPUs (AMD EPYC).", "r²SCAN+rVV10 single point of a slab in our DFT code, 2 runs (152 atoms): 265 to 401 s each on 60 vCPUs (AMD EPYC, Intel Xeon).", "r²SCAN+rVV10 single point of a slab in our DFT code, 3 runs (68 to 84 atoms): 29 to 427 s each on 16 vCPUs (AMD EPYC, Intel Xeon)."]}